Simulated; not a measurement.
{"material": "Pm-3m Ti₃InN(111) on Fm-3m PaN(111)", "family": "joints between two conductors", "design": {"substrate": "PaN", "film": "Ti3InN", "fit": 1}, "method": "One abrupt interface between two stoichiometric slabs in vacuum, at 0 K, with the film strained to the substrate. Indices are on the axes of each space group's standard setting. Each crystal was relaxed beforehand in r²SCAN+rVV10 in VASP. The learned potential PET-MAD ranked its faces and endings, and with D3 chose the arrangement, and but for magnetic metals and some other magnets set the film's thinning and inner displacements and each slab's far face, which DFT holds as they are. r²SCAN+rVV10 in our DFT code (PAW, 480 eV, dipole correction) relaxed up to 6 Å on each side of the interface, and the same atoms of each slab alone, for up to three pairs of endings. The values are those of the pair with the highest work of separation less the cost of its two cuts, which is the potential's less what the bare slabs gain in DFT.", "check_against_measurements": {"summary": "The works were compared with published values for 30 pairs. The 6 pairs of solid elements, whose values rest on estimated surface energies, were 0.27 J/m² off (root mean square), but the 24 of a metal on a carbide, nitride or boride, mostly measured as liquid drops and then raised by 28% (the median by which the solid metals' calculated surface energies exceed their liquids' measured surface tensions), were 1.3 J/m² too high on average, and their differences hardly beat predicting none (1.15 against 1.26 J/m²). The work functions of 41 faces, nearly all of elements, were 0.31 eV off, and 0.11 eV too low on average. Works between other compounds, and the distance, are unchecked. About a fifth of the library was added after this comparison: most of its magnets, ordered alloys and semimetals, every crystal of over 24 atoms, and those with Pr, Nd or a noble gas.", "properties": {"work of separation": {"bar": "missed, with an error in a change of 1.18 J/m², against a bar of 0.45 and 1.44 for predicting no change", "least_change_taken_as_resolved": "1.45 J/m²"}, "contact potential": {"bar": "missed, with an error in a change of 0.41 eV, against a bar of 0.30 and 0.82 for predicting no change", "least_change_taken_as_resolved": "0.45 eV"}}}, "warnings": ["Nothing tests how far the two crystals would react in time, or whether this interface could be grown. Other faces, endings or oxygen contents can give very different values."], "substrate": {"formula": "PaN", "space_group": "Fm-3m", "lattice_lengths_A": [4.935, 4.935, 4.935], "face": "(111)", "cells_in_the_ending": 1, "outer_planes_before_relaxing": "Pa, N at 1.4 Å, Pa at 2.8 Å", "on_the_relaxed_bare_face": "each element's outermost atom lies at a depth of 0.0 Å for Pa and 1.3 Å for N", "bare_work_function_eV": 3.26}, "film": {"formula": "Ti3InN", "space_group": "Pm-3m", "lattice_lengths_A": [4.179, 4.179, 4.179], "face": "(111)", "cells_in_the_ending": 1, "outer_planes_before_relaxing": "N, Ti₃In at 1.2 Å, N at 2.4 Å", "on_the_relaxed_bare_face": "each element's outermost atom lies at a depth of 0.0 Å for N, 0.5 Å for In and 0.7 Å for Ti", "note": "The lattice lengths are the unstrained crystal's, and the bare levels the strained film's.", "bare_work_function_eV": 4.85}, "fit": "1 cell of Ti₃InN(111) on 3 of PaN(111), with [1-10] along [1-21], in 31.6 Å² and 55 atoms; the film is strained by +2.3% and +2.3% in the plane and −2.3% along its normal", "values": {"work_of_separation_J_per_m2": 3.6, "shortest_distance_across_A": 2.46, "contact_potential_eV": 1.59}, "standard_errors": {}, "definitions": {"work_of_separation_J_per_m2": "The energy to part the interface into two relaxed slabs, with the film still strained.", "shortest_distance_across_A": "The shortest distance between an atom of the substrate and one of the film.", "contact_potential_eV": "The film's work function less the substrate's, on the bare faces that join."}, "search": ["the learned potential PET-MAD, with D3's dispersion, relaxed 32 placings of 4 pairs of endings, and has a work of separation of 3.93 J/m² for this one", "PaN ends, before relaxing and in one cell of its face, in Pa, N at 1.4 Å, Pa at 2.8 Å", "Ti₃InN ends, before relaxing and in one cell of its face, in N, Ti₃In at 1.2 Å, N at 2.4 Å"], "other_endings": ["in the same DFT with Ti₃InN ending in Ti₃In, N at 1.2 Å, Ti₃In at 2.4 Å, which ranks 0.41 J/m² behind: contact potential +1.36 eV and work of separation 3.20 J/m², with a bare work function of 4.62 eV for Ti₃InN and Ti–Pa nearest across (its joined cell's furthest atom, of Ti, moved 0.20 Å)", "in the same DFT with PaN ending in N, Pa at 1.4 Å, N at 2.8 Å and Ti₃InN ending in Ti₃In, N at 1.2 Å, Ti₃In at 2.4 Å, which ranks 0.45 J/m² behind: contact potential +0.10 eV and work of separation 3.10 J/m², with a bare work function of 4.52 eV for PaN, a bare work function of 4.62 eV for Ti₃InN and Ti–N nearest across (its joined cell's furthest atom, of N, moved 0.75 Å)"], "bonding": "shortest distance across 2.46 Å (N–Pa, the film's atom first); contacts within 1.17 times their covalent radii and 0.7 Å of both atoms' shortest: N–Pa 9.5 per nm² at 2.46 Å, Ti–Pa 9.5 per nm² at 2.89 Å", "structure": {"cell_A": [[0.0, 6.045, 0.0], [-5.235, -3.022, 0.0], [0.0, 0.0, 38.4]], "symbols": "N Pa N Pa N Pa N Pa N Pa N Pa N Pa N Pa N Pa N Pa N Pa N Pa N Pa N Pa N Pa Ti Ti Ti In N Ti Ti Ti In N Ti Ti Ti In N Ti Ti Ti In N Ti Ti Ti In N", "substrate_atoms": 30, "positions_from_the_learned_potential_A": [[-3.49, -0.01, 6.87], [-3.49, 2.0, 7.74], [-1.75, 1.0, 9.39], [-3.48, -0.01, 10.72], [-3.49, 2.01, 12.17], [-1.74, 1.01, 13.59], [-3.5, 0.02, 15.02], [-3.49, 2.02, 16.5], [-1.69, 0.96, 17.88], [-3.47, 0.07, 19.27], [-5.23, 3.01, 6.87], [-5.23, -1.02, 7.74], [-3.49, 4.02, 9.39], [-5.22, 3.02, 10.72], [-5.23, -1.01, 12.17], [-3.49, 4.03, 13.59], [-5.23, 3.02, 15.01], [-0.0, 2.01, 16.45], [-3.49, -1.93, 17.88], [-5.2, 2.97, 19.27], [-1.74, 3.01, 6.87], [-1.74, 5.02, 7.74], [-0.0, 4.02, 9.39], [-1.73, 3.02, 10.72], [-1.74, 5.04, 12.17], [-5.23, 1.01, 13.59], [-1.77, 3.02, 15.02], [-1.75, 5.04, 16.44], [-0.09, 4.0, 17.87], [-1.82, 3.02, 19.27], [-4.41, -2.44, 31.21], [-4.41, 0.41, 31.22], [-1.66, 2.01, 31.22], [-1.74, -1.01, 31.53], [-0.02, 2.01, 30.0], [-0.9, 3.55, 28.94], [-0.9, 0.47, 28.94], [-3.47, -1.01, 28.95], [-3.5, 2.01, 28.92], [-1.76, -1.01, 27.73], [-2.63, 0.5, 26.58], [-2.63, 3.52, 26.58], [-0.02, 5.03, 26.58], [-0.02, 2.01, 26.58], [-3.5, 2.01, 25.42], [-4.4, -2.53, 24.25], [-4.36, 0.49, 24.25], [-1.76, 2.04, 24.25], [-1.76, -1.01, 24.23], [-0.01, 2.02, 23.06], [-0.71, 3.59, 21.9], [-1.02, 0.62, 21.89], [-3.53, -1.18, 21.9], [-3.5, 2.02, 21.93], [-1.76, -1.0, 20.63]], "relaxed_positions_A": [[-3.49, -0.01, 6.87], [-3.49, 2.0, 7.74], [-1.75, 1.0, 9.39], [-3.48, -0.01, 10.72], [-3.49, 2.01, 12.17], [-1.74, 1.01, 13.59], [-3.5, 0.01, 15.02], [-3.49, 2.02, 16.46], [-1.74, 0.96, 17.87], [-3.48, 0.01, 19.29], [-5.23, 3.01, 6.87], [-5.23, -1.02, 7.74], [-3.49, 4.02, 9.39], [-5.22, 3.02, 10.72], [-5.23, -1.01, 12.17], [-3.49, 4.03, 13.59], [-5.23, 3.03, 15.02], [-0.0, 2.02, 16.45], [-3.46, -1.98, 17.87], [-5.23, 3.01, 19.29], [-1.74, 3.01, 6.87], [-1.74, 5.02, 7.74], [-0.0, 4.02, 9.39], [-1.73, 3.02, 10.72], [-1.74, 5.04, 12.17], [-5.23, 1.01, 13.59], [-1.75, 3.01, 15.02], [-1.75, 5.04, 16.43], [-0.05, 4.05, 17.87], [-1.77, 3.03, 19.29], [-4.4, -2.43, 31.24], [-4.41, 0.42, 31.24], [-1.66, 2.01, 31.25], [-1.74, -1.0, 31.55], [-0.01, 2.02, 30.02], [-0.89, 3.56, 28.97], [-0.9, 0.48, 28.97], [-3.47, -1.01, 28.97], [-3.5, 2.02, 28.95], [-1.76, -1.01, 27.76], [-2.63, 0.51, 26.61], [-2.63, 3.53, 26.61], [-0.01, 5.04, 26.61], [-0.01, 2.02, 26.61], [-3.5, 2.02, 25.42], [-4.4, -2.54, 24.25], [-4.34, 0.49, 24.25], [-1.76, 2.05, 24.25], [-1.75, -1.01, 24.24], [-0.01, 2.02, 23.07], [-0.72, 3.58, 21.93], [-1.01, 0.61, 21.93], [-3.52, -1.17, 21.93], [-3.5, 2.02, 21.86], [-1.75, -1.01, 20.71]], "largest_force_eV_per_A": 0.078}, "run_times": ["structure search with the learned potential PET-MAD and D3 (55 atoms): 160 s on 16 vCPUs (AMD EPYC).", "r²SCAN+rVV10 relaxation of a slab in our DFT code, 5 runs (30 to 55 atoms): 319 to 857 s each on 16 vCPUs (AMD EPYC).", "r²SCAN+rVV10 single point of a slab in our DFT code, 5 runs (30 to 55 atoms): 84 to 394 s each on 16 vCPUs (AMD EPYC).", "r²SCAN+rVV10 relaxation of a slab in our DFT code, 2 runs (25 atoms): 46 to 86 s each on 16 vCPUs (AMD EPYC).", "r²SCAN+rVV10 single point of a slab in our DFT code, 2 runs (25 atoms): 17 to 30 s each on 16 vCPUs (AMD EPYC)."]}